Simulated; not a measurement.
{"material": "amorphous In₈₁Zr₁₂Ga₇ oxide", "family": "amorphous oxide semiconductors", "design": {"base": "In", "second": "Zr", "second_percent": 12, "third": "Ga", "third_percent": 7, "fourth": null, "fourth_percent": 0}, "nominal_atomic_percent": {"Ga": 2.73, "In": 31.64, "O": 60.94, "Zr": 4.69}, "method": "One cell of this glass, which learned potentials quenched from the melt and DFT then relaxed. One cell's values scatter about the glass's. Springs kept the hot anions from pairing. So fast a quench leaves more disorder than a real glass has, and the composition may really crystallise or unmix. VASP then calculated the cells in r²SCAN+rVV10 at one k-point, without spin. A cell counts as relaxed if no force is over 0.15 eV/Å. A learned potential proposes how the ions follow a strain or a field, and directions in which it slides are pinned. That can leave one cell's modulus a fifth too high. The moduli are Voigt's averages, an upper bound. Neighbours are counted within 1.32 times the cation's usual distance to its three nearest anions, and their means are over the cations. The mean bond length averages each kind of bond's median. The formation energy is from the elements' crystals and molecules, whose runs had their own cutoff and k-meshes, with no correction. The electrons' responses are plain r²SCAN's. ε∞ is from our DFT code, by perturbation theory on a 3×3×3 mesh, with the cells as VASP had relaxed them. The ions' part of κ is VASP's, with Born charges from a finite field at one k-point. The spectrum is VASP's, of independent electrons on a 3×3×3 mesh, with the empty bands raised by HSE06's shift. Tauc's line is fitted where α is 30,000 to 200,000 per cm, and no gap is given where it ends well below the cells' lowest transitions. The index is at 633 nm, from our DFT code's ε∞, with that spectrum's dispersion.", "check_against_measurements": {"summary": "Against measurements on dense films and bulk glasses of oxides and oxynitrides, this method's mean error, and its root-mean-square error in a change, were: density 1% low and 5% (45 cases); Young's modulus 18% low and 21% (29 cases); index 1% high and 3% (34 cases); dielectric constant κ 3% low and 37% (76 cases); Tauc gap 13% low and 23% (31 cases, and 1 with no value). Over amorphous materials of all sorts, they were 1% high and 2% for 50 bond lengths, and 1% high and 13% for 53 coordination numbers. No formation energy or thermal conductivity was compared. Those cases had ε∞ from VASP's finite field at one k-point, so the index and κ with our DFT code's ε∞ haven't been compared with measurements.", "properties": {"density": {"bar": "met", "least_change_taken_as_resolved": "12%"}, "Young's modulus": {"bar": "missed, with an error in a change of 21% (23% among films), against a bar of 11% and 64% for predicting no change", "least_change_taken_as_resolved": "26%"}, "refractive index": {"bar": "missed, with an error in a change of 4.1% among films, against a bar of 3.5% and 19% for predicting no change", "least_change_taken_as_resolved": "7%"}, "dielectric constant κ": {"bar": "missed, with an error in a change of 37% (45% among films), against a bar of 15% and 90% for predicting no change", "least_change_taken_as_resolved": "57%"}, "mean bond length": {"bar": "missed, with an error in a change of 2.7% among films, against a bar of 2% and 22% for predicting no change", "least_change_taken_as_resolved": "4%"}, "mean coordination number": {"bar": "missed, with an error in a change of 13% (15% among films), against a bar of 10% and 69% for predicting no change", "least_change_taken_as_resolved": "17%"}}}, "atoms_in_the_cell": {"Ga": 2, "In": 32, "O": 61, "Zr": 5}, "density_g_per_cm3": 6.589, "youngs_modulus_gpa": 98.719, "mean_coordination": 5.667, "mean_bond_length_angstrom": 2.138, "formation_energy_ev_per_atom": -2.063, "static_dielectric_constant": 19.392, "refractive_index": 2.156, "bulk_modulus_gpa": 119.151, "shear_modulus_gpa": 36.243, "electronic_dielectric_constant": 4.422, "hse06_gap_between_levels_at_gamma_ev": 2.621, "failures": [], "structure_from_the_learned_potential": {"cubic_cell_side_angstrom": 10.99, "positions_angstrom": {"Ga": [[2.784, 1.124, 8.039], [4.377, 5.896, 10.877]], "In": [[7.381, 2.982, 1.56], [10.755, 9.868, 3.934], [0.503, 4.763, 1.532], [0.394, 10.736, 9.786], [3.343, 9.131, 9.354], [10.598, 1.182, 6.651], [6.347, 7.22, 8.528], [7.373, 8.372, 5.584], [5.817, 8.884, 0.64], [3.662, 6.609, 6.34], [9.679, 5.898, 7.456], [10.692, 1.391, 1.592], [6.807, 6.156, 2.181], [4.41, 3.321, 6.103], [8.814, 6.061, 10.707], [9.149, 8.951, 8.395], [2.787, 10.874, 1.654], [1.86, 7.718, 1.275], [8.205, 0.62, 9.677], [5.104, 0.851, 10.403], [3.864, 4.936, 2.897], [1.582, 9.079, 6.586], [2.685, 2.751, 0.07], [1.387, 4.337, 6.614], [6.777, 3.727, 9.076], [9.561, 8.75, 1.188], [4.377, 9.384, 3.95], [5.02, 1.952, 3.288], [7.725, 2.416, 6.221], [7.591, 10.66, 3.398], [1.091, 6.902, 9.358], [5.884, 10.938, 6.957]], "O": [[1.927, 5.975, 2.58], [10.569, 5.171, 5.622], [10.817, 6.461, 0.17], [7.064, 1.361, 8.006], [4.947, 6.721, 1.497], [2.584, 7.681, 7.953], [6.016, 9.431, 2.592], [6.091, 10.005, 5.132], [2.687, 6.607, 10.655], [7.22, 9.201, 7.592], [8.797, 9.553, 4.65], [4.044, 1.6, 1.255], [5.686, 6.972, 6.628], [3.684, 4.392, 0.834], [3.312, 4.618, 7.295], [6.409, 4.043, 7.046], [0.986, 2.021, 8.31], [4.386, 10.811, 8.324], [0.89, 10.92, 5.541], [6.925, 6.932, 4.037], [0.062, 8.158, 2.508], [9.294, 2.72, 2.342], [3.609, 0.388, 3.713], [3.011, 1.713, 6.308], [5.04, 7.943, 9.91], [2.026, 5.887, 5.259], [0.773, 3.613, 10.878], [8.369, 7.077, 8.986], [0.615, 2.766, 5.453], [3.696, 2.103, 9.375], [6.793, 2.309, 10.583], [9.227, 1.536, 4.998], [8.091, 4.018, 4.787], [10.242, 5.284, 3.086], [8.812, 4.454, 9.297], [9.837, 1.634, 10.484], [7.799, 7.671, 0.91], [10.789, 7.779, 7.893], [9.836, 10.92, 8.161], [9.584, 9.704, 10.358], [5.778, 5.436, 9.708], [3.389, 3.104, 4.009], [3.371, 8.592, 5.545], [0.834, 2.902, 2.858], [5.796, 1.827, 5.448], [1.023, 0.29, 2.941], [2.94, 8.963, 2.46], [8.165, 6.558, 6.327], [5.902, 4.044, 2.758], [4.029, 10.112, 0.107], [7.954, 4.891, 1.089], [9.451, 10.606, 2.199], [1.842, 10.446, 8.263], [1.39, 0.853, 0.306], [4.728, 5.24, 4.878], [0.39, 5.026, 8.389], [0.287, 8.237, 5.187], [6.716, 10.491, 10.518], [1.393, 8.901, 10.493], [9.469, 2.783, 7.501], [6.74, 1.25, 2.484]], "Zr": [[10.529, 3.16, 9.225], [9.989, 3.469, 4.167], [0.494, 6.524, 4.203], [1.953, 1.592, 4.345], [6.741, 5.41, 5.361]]}}, "structure_relaxed_by_dft": {"cubic_cell_side_angstrom": 10.975, "positions_angstrom": {"Ga": [[2.779, 1.131, 8.029], [4.373, 5.899, 10.859]], "In": [[7.378, 2.992, 1.564], [10.756, 9.835, 3.927], [0.474, 4.753, 1.533], [0.378, 10.716, 9.789], [3.334, 9.124, 9.356], [10.583, 1.17, 6.632], [6.329, 7.221, 8.522], [7.352, 8.372, 5.575], [5.813, 8.879, 0.648], [3.649, 6.598, 6.343], [9.681, 5.9, 7.418], [10.679, 1.374, 1.585], [6.798, 6.158, 2.175], [4.411, 3.332, 6.093], [8.787, 6.051, 10.675], [9.133, 8.938, 8.372], [2.785, 10.854, 1.652], [1.856, 7.703, 1.292], [8.19, 0.615, 9.672], [5.101, 0.861, 10.404], [3.855, 4.939, 2.89], [1.588, 9.074, 6.582], [2.673, 2.754, 0.081], [1.395, 4.271, 6.633], [6.758, 3.705, 9.06], [9.554, 8.725, 1.18], [4.393, 9.371, 3.946], [5.017, 1.952, 3.278], [7.712, 2.409, 6.212], [7.612, 10.679, 3.415], [1.085, 6.896, 9.346], [5.869, 10.933, 6.954]], "O": [[1.912, 5.953, 2.588], [10.557, 5.132, 5.615], [10.789, 6.457, 0.166], [7.04, 1.375, 8.012], [4.923, 6.718, 1.515], [2.586, 7.677, 7.952], [6.034, 9.435, 2.594], [6.092, 10.017, 5.126], [2.673, 6.605, 10.646], [7.197, 9.197, 7.589], [8.799, 9.507, 4.628], [4.042, 1.606, 1.261], [5.684, 6.961, 6.62], [3.682, 4.387, 0.829], [3.319, 4.614, 7.314], [6.408, 4.05, 7.033], [0.993, 2.071, 8.257], [4.367, 10.793, 8.313], [0.901, 10.898, 5.532], [6.904, 6.934, 4.029], [0.062, 8.131, 2.51], [9.301, 2.734, 2.319], [3.616, 0.385, 3.71], [3.009, 1.73, 6.297], [5.02, 7.916, 9.915], [2.019, 5.844, 5.276], [0.764, 3.616, 10.857], [8.36, 7.053, 8.943], [0.599, 2.743, 5.425], [3.694, 2.109, 9.372], [6.788, 2.303, 10.583], [9.194, 1.497, 4.969], [8.072, 4.001, 4.768], [10.204, 5.281, 3.089], [8.793, 4.418, 9.302], [9.842, 1.611, 10.459], [7.78, 7.661, 0.89], [10.782, 7.78, 7.876], [9.813, 10.91, 8.144], [9.551, 9.68, 10.336], [5.786, 5.422, 9.704], [3.384, 3.111, 4.003], [3.373, 8.576, 5.535], [0.853, 2.887, 2.831], [5.789, 1.825, 5.44], [1.028, 0.277, 2.936], [2.953, 8.944, 2.464], [8.175, 6.556, 6.276], [5.896, 4.053, 2.767], [4.026, 10.104, 0.112], [7.953, 4.891, 1.093], [9.447, 10.587, 2.183], [1.82, 10.448, 8.262], [1.397, 0.861, 0.296], [4.716, 5.247, 4.878], [0.388, 5.028, 8.385], [0.304, 8.213, 5.189], [6.701, 10.47, 10.499], [1.38, 8.898, 10.499], [9.458, 2.789, 7.463], [6.748, 1.259, 2.481]], "Zr": [[10.505, 3.173, 9.214], [9.96, 3.464, 4.163], [0.494, 6.496, 4.213], [1.956, 1.592, 4.325], [6.729, 5.407, 5.351]]}}, "run_times": ["r²SCAN response to a field in our DFT code, 4 runs (97 to 100 atoms): 28 to 34 s each on one H100."]}